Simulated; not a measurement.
{"formula": "CsPbAsO4", "space_group": "P2_1/m", "property": "point defect", "of": {"defect": "As vacancy"}, "method": {"name": "r²SCAN supercell at one k-point, searched from several starting structures in PBEsol, corrected for its size, and set against HSE06's band edges", "program": "VASP 6.6.1, with our DFT code for the band edges and the permittivity, and pydefect 0.10.1 for the correction"}, "notes": ["Charges from +3 to −5 were calculated, in a supercell of 56 atoms whose images lie 10.3 Å apart. There, at one mean-value k-point, away from Γ, VASP relaxed 62 defect structures with PBEsol, and then, with r²SCAN, the best at each charge that the defect held. A relaxation stops, often at its first step in the second functional, once it is predicted to gain under 4 meV more in the first or 8 meV in the second, and that gain is counted. One that runs out of steps may have up to 50 meV left. The size correction (after Kumagai and Oba) uses a static permittivity of 6.4 to 10.9 by axis.", "The band edges are HSE06's, by our DFT code, 4.7 eV apart. Aligned by the mean electrostatic potential, HSE06's valence-band top lies 0.54 eV below r²SCAN's, and its conduction-band bottom 0.23 eV above r²SCAN's, whose gap is 3.97 eV with the supercell's settings. These values leave out spin–orbit coupling, which narrows the ground state's gap by 0.23 eV. Unless it is said below, a deep level stays put while those edges move, so its depth changes by that edge's shift.", "Only the nearest neighbours are listed, so longer bonds may be left out.", "The remaining notes are on the crystal's structure and ground state.", "The gap in r²SCAN is typically 20 to 30% too narrow, by our tests.", "With spin–orbit coupling a gap in r²SCAN is usually too narrow, so it needn't be nearer the real one than the gap without."], "caution": "Some of these results are doubtful; see the notes after them.", "structure": {"cell": {"a": 6.554, "b": 6.004, "c": 8.106, "beta": 111.72}, "sites": [["Cs", "2e", 0.1963, 0.25, 0.4604], ["Pb", "2e", 0.2837, 0.25, 0.9967], ["As", "2e", 0.7668, 0.25, 0.8188], ["O", "2e", 0.9143, 0.25, 0.6882], ["O", "2e", 0.9483, 0.25, 0.0346], ["O", "4f", 0.3977, 0.5214, 0.2165]], "relaxed_in": "r²SCAN", "starting_structure": "a calculated one from the Alexandria database"}, "values": {"stable_charges": null, "transition_levels": null, "formation_energy_with_fermi_level_at_valence_band_top_eV": null, "formation_energy_with_fermi_level_in_mid_gap_eV": null}, "ground_state": {"method": "r²SCAN", "program": "our DFT code", "energy_above_hull_meV_per_atom": 18, "magnetic_order": "none"}, "notes_on_the_results": {"notes": ["The defect's levels aren't settled, since at a charge of +3, +2, −3 and −5 the whole cell rearranged. Started from the same rearrangement, the perfect supercell gains nothing that matters in PBEsol, so the rearrangement is the defect's own, and reaches too far for this cell.", "The study goes on without counting those runs of the defect, so none of the numbers below is settled. That leaves no calculated state at a charge of −5, though one there may be stable. It may lie far lower, so any formation energy below may be far too high, and any charge beyond those that were calculated is a guess. As the Fermi level rises through the gap, the defect's charge goes from +3 to +1, then 0, then −1, then −2, then −4. (+3/+1) lies 0.06 eV above the valence-band top and 4.67 eV below the conduction-band bottom. It takes more than one electron at once (negative U), and there the charge +2 lies 0.65 eV higher. (+1/0) lies 1.22 eV above the valence-band top and 3.51 eV below the conduction-band bottom. (0/−1) lies 2.03 eV above the valence-band top and 2.70 eV below the conduction-band bottom. (−1/−2) isn't settled: it comes out 3.12 eV above the valence-band top and 1.61 eV below the conduction-band bottom, but would move towards the trapped hole's level by as much as that one is too deep. The crossing (−1/−3) doesn't depend on that, and lies 3.27 eV above the valence-band top. (−2/−4) isn't settled: it comes out 3.23 eV above the valence-band top and 1.50 eV below the conduction-band bottom, but would move towards the trapped hole's level by as much as that one is too deep, divided by its change of charge. The crossing (−3/−4) doesn't depend on that, and lies 3.03 eV above the valence-band top.", "At a charge of −4, with one unpaired electron and 89% of the atoms' spin on two O, one Pb atom nearby moves 1.0 Å, and then has 3 O at 2.21 to 2.57 Å, while 2 other Pb atoms move 1.0 Å. At a charge of −3, one Pb atom nearby moves 1.1 Å towards the site, and then has 3 O at 2.21 to 2.46 Å, while 2 other Pb atoms move 0.7 to 1.1 Å towards the site, and two O have formed a bond of 1.49 Å. At a charge of −1, one O atom nearby moves 1.2 Å, and then has 2 O at 1.44 Å, while one other O atom moves 0.7 Å. At a charge of 0, with one unpaired electron and 92% of the atoms' spin on three O, one O atom nearby moves 1.4 Å, and then has 2 O at 1.37 Å, while 2 other O atoms move 0.7 to 0.8 Å. At a charge of +1, one O atom nearby moves 2.9 Å, into the empty site, and then has 1 O at 1.43 Å, while one other O atom moves 2.5 Å, and 4 atoms have between them formed 3 O–O bonds of 1.43 to 1.49 Å. At a charge of −2 the defect has the trapped hole. 56% of its orbital is on one O, with 24% on one Pb nearby. The O's bond to Pb, of 2.09 Å, lengthens by 0.03 Å, and its 3 bonds to Cs, of 2.89 to 2.93 Å, lengthen by between 0.07 and 0.22 Å.", "Formation energy, not settled: 3.83 eV with the Fermi level in mid-gap (2.83 eV at the valence-band top and −3.15 eV at the conduction-band bottom), under the conditions of growth that favour the defect most, with a chemical potential, counted from the element at 0 K, of −3.15 eV for As, in equilibrium with O₂ gas at 1000 K and 1 bar, solid Cs₃AsO₄ from the Materials Project and solid Pb₈O₅(AsO₄)₂ from the Materials Project. Under the conditions that favour it least, it costs 3.07 eV more. Where the energy is below zero, the defect would form until it had moved the Fermi level.", "At a charge of 0 the defect can capture an electron from the conduction-band bottom, which frees 2.70 eV. Its luminescence isn't settled, since its levels aren't, so these numbers are only for information. The atoms then move, by 7.3 amu^½ Å in mass-weighted distance, and give 1.29 eV to phonons, so the emission peaks at 1.41 eV. Of that relaxation, 0.43 eV is the correction for the cell's size, mostly for the ions' polarisation beyond it. The motion and its forces are only those within the cell. By the forces that set off that motion, the phonons' mean energy is 69 meV, and so the Huang–Rhys factor is 19. That makes the band 0.70 eV wide at half its height in the cold, and 0.75 eV at 300 K. The two states' parabolas cross 0.38 eV up, which is the classical barrier to capture without light. Any error in HSE06's gap passes into these energies.", "At a charge of +3, +2, +1, −1, −3 and −5 at least one starting structure didn't settle, or rearranged the whole cell, and is left out. At a charge of −3 or above, the vacancy's holes can bond the anions around it in many ways. So further starting structures brought those anions together, or moved one towards the empty site. The most promising new structures, if any, were also relaxed in r²SCAN, and count where it finds them clearly lower. A still lower one isn't ruled out. That near the valence-band top, and at so high a charge, (+3/+1) may not lie in the gap at all, given the error of the correction for the cell's size.", "These further numbers aren't settled. States at a charge of +3, +2, −3 and −5 aren't counted, since the whole cell rearranged. If they are counted, then by r²SCAN's own states, at +3, +2, +1, 0, −1, −2, −3, −4 and −5, without the trapped one, (+3/+2) lies 0.08 eV above the valence-band top, (+2/0) lies 1.34 eV above the valence-band top, (−1/−3) lies 2.06 eV below the conduction-band bottom and (−3/−5) lies 1.06 eV below the conduction-band bottom.", "The remaining notes are on the crystal's structure and ground state.", "The crystal lies 18 meV per atom above another structure of this formula, one built by analogy with a form of CsPbPO₄, in space group Pnma."], "on_the_method": {"known_error": "This sort of defect wasn't checked systematically, but donors' levels deeper than 0.1 eV were 0.4 eV from measured ones on average, and anion vacancies' 0.6 eV; formation energies were 0.5 eV off for Schottky and Frenkel pairs, nearly all in halides, and a like calculation of neutral oxygen vacancies was 0.8 eV off."}}, "run_times": {"this_property": ["Our DFT code, r²SCAN single point (14 atoms, 36 k-points): 9 s on 4 vCPUs (Intel Xeon).", "Our DFT code, HSE06 single point with band energies (14 atoms, 3×3×3 k-mesh, bands at 4 k-points): 77 s on 16 vCPUs (Intel Xeon).", "Our DFT code, r²SCAN single point with band energies (14 atoms, 80 k-points, bands at 4 k-points): 16 s on 4 vCPUs (Intel Xeon).", "Our DFT code, r²SCAN DFPT Γ-point phonons, permittivity and Born charges with their ground state (14 atoms, 36 k-points, further k-points of its own for the field's response): 56 s on 16 vCPUs (Intel Xeon).", "pydefect, finite-size charge corrections, 86 runs: 2 to 5 s each on 4 vCPUs, summing to 3.7 min.", "Its runs, timed or not, include those on the perfect crystal, and any on an element, but not those behind its hull of competing phases."]}}